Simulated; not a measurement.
{"formula": "Nb2Al3", "space_group": "Fdd2", "property": "Bader charges", "method": {"name": "r²SCAN, with Bader's analysis of the density", "program": "our DFT code", "known_error": "In our tests on over 100 crystals, our DFT code's and VASP's mean charges of an element differed by 0.01 e in the median, and by about 0.3 e at most, in perchlorates, where our DFT code's match a calculation with all the electrons."}, "notes": ["Sites are numbered by element in the order of the structure's list, and are given only where an element's atoms differ by 0.05 e or more.", "A Bader charge is not an oxidation state: in a salt it's usually smaller, and in an alloy it also counts how the atoms share the space.", "Our own script averages the atoms' charges, and gives any maximum of the density on a bond between two like atoms of a non-metal or metalloid to those atoms.", "Electrons between the atoms, as in an electride, count as an atom's unless the density has a maximum there."], "values": {"mean_charges_e": {"Nb": 0.2, "Al": -0.14}, "charges_of_unlike_sites_e": {"Al1": -0.38, "Al2": -0.01}, "mean_basin_volumes_Å3": {"Nb": 18.4, "Al": 14.8}}, "structure": {"cell": {"a": 9.195, "b": 13.242, "c": 5.341}, "sites": [["Nb", "16b", 0.0639, 0.1958, 0], ["Al", "8a", 0, 0, 0.1188], ["Al", "16b", 0.0651, 0.1126, 0.514]], "relaxed_in": "r²SCAN", "starting_structure": "a calculated one, made by putting other elements into a structure from the Materials Project or the Crystallography Open Database and relaxing it with the learned potential PET-OMat"}, "ground_state": {"method": "r²SCAN", "program": "our DFT code", "energy_above_hull_meV_per_atom": 60, "magnetic_order": "none"}, "run_times": {"this_property": ["Our DFT code, r²SCAN single point with Bader charges (10 atoms, 576 k-points): 46 s on 4 vCPUs (AMD EPYC)."]}}